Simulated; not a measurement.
{"property": "core-level binding energies and their shifts (XPS)", "surface": "α-cristobalite SiO₂(101) with 2.4 OSiMe₃ and 2.4 OH per nm²", "species": "H2O2 (hydrogen peroxide), after a reaction on the surface. It is split into CH4O (with CH3 from the slab, with no bond to the surface) and OH (bonded to the surface's Si). Within the adsorbate 1 O–O bond opened. Within the slab 1 Si–C bond opened.", "structure_from": "r²SCAN+rVV10 in our DFT code relaxed it, after a search with a learned potential. That search was for the whole adsorbate and met this product on the way, so other products may lie lower, and the barrier to it wasn't calculated. In that functional it lies at -4.40 eV from the clean slab and the free adsorbate.", "series": ["Core levels of the products of the adsorption of oxidants on α-cristobalite SiO₂(101) with 2.4 OSiMe₃ and 2.4 OH per nm², changing the oxidant", "Core levels of the products of the adsorption of H2O2 on the metals, nitrides and oxides that meet in selective deposition, changing the surface", "Core levels of the products of the adsorption of H2O2 on α-cristobalite SiO₂(101), changing how the surface is ended"], "slab": "The slab was cut from the bulk crystal, with two sheets of tetrahedra. Its lowest layers are held at the bulk's places, and their cut bonds are capped with H. Its top was annealed with the learned potential PET-MAD-S 1.6, and r²SCAN+rVV10 then chose among several forms. SiMe₃ took the place of H in half of the silanols. Here its cell has 66 O, 36 Si, 50 H and 12 C in all, on 1.63 nm², which makes 0.61 of the added species per nm². The groups are crowded, and this is one of several ways to place them.", "definition": "A binding energy is the energy that takes one electron out of that atom's core shell, with the other electrons relaxed and the nuclei held, as in the main line of an X-ray photoelectron spectrum (XPS). It counts from the clean face's vacuum level, with the substrate's own lines held where they are on the clean face, as spectra are aligned in practice. A measured spectrum counts from the sample's Fermi level, and so lies several eV lower, so it's the distances between the lines here, the substrate's included, that compare with one. A shift is this line less the other, so that a positive one is a higher binding energy. Its initial-state part is the change in the depth of the shell's Kohn–Sham level without a hole, and its final-state part is the rest, which is negative where the hole is better screened. Satellites, multiplets and vibrations are left out.", "method": "Plane-wave PAW DFT in VASP 6.6.1, in r²SCAN, HSE06 and PBEsol, all on that one structure, with a cutoff of 450 eV, real-space projectors, Gaussian smearing of 0.05 eV, the Γ point, and the Coulomb kernel cut off across the vacuum. The PAW files are O, Si_GW, H and C. Each energy is the difference of two self-consistent total energies, with and without the hole (ΔSCF). The hole is spherical and has no spin, and the rest of the core is frozen. The runs have no spin. The electron leaves the slab. Our own classical correction turns the thin slab, with a hole in every cell, into a thick solid with one hole. It treats the hole as a charge in a layered dielectric (after Komsa and Pasquarello, Phys. Rev. Lett. 110, 095505, 2013), whose permittivity is the slab's own answer to a field in r²SCAN. With a hole the bands' fillings are held, with few or no empty bands, so VASP's warnings of too few bands and of their order are expected. The energy is minimised until a step gains under 3 meV, or for at most 16 steps (twice, if those still gain over 30), in PBEsol from the ground state's orbitals, and then in each other functional from the last one's. That aims at the state which grows out of the ground state, though where the hole pulls an empty level down, electrons can drift into it. Charges are Bader's, from critic2, and count the hole's own. They're only a rough guide to a shift, since a hole makes its atom's basin swell, and the border between two atoms of one element moves easily. So a species' gain of Bader electrons overstates what the hole draws from the slab, most of all where its atom is bonded to the surface. A bond here is a distance within about 0.4 Å of the sum of two covalent radii.", "scale": "The calculation gives only differences, so each functional is made to match one measured line of each element, which no shift depends on: O 1s at 539.9 eV in H2O gas (as given by Ozaki et al., 2016); Si 2p3/2 at 107.1 eV in SiH4 gas (our estimate from the 107.3 eV that Ozaki et al., 2016 give for Si 2p, which we take for the doublet's centre); C 1s at 290.84 eV in CH4 gas (as given by Wang and Chong, 2025).", "known_errors": "Our lab check was on OH, water and small molecules on oxides, half of them on TiO₂. r²SCAN missed 14 measured shifts between two lines of one element in one sample by 0.30 eV on average, or 11% of their mean size (HSE06 by 0.31 eV and PBEsol by 0.29 eV), and by 1.1 at most, and had the right sign in 14 of the 14 of 0.2 eV or more. It missed 4 distances between lines of unlike elements by 0.34 eV on average, or 0.16% (HSE06 by 0.26 eV and PBEsol by 0.53 eV), and by 0.5 at most. That met our own marks. It had no case like this one, with such a species on this sort of substrate, so these values' errors may be larger. On the molecules by which we chose the PAW files, r²SCAN's shifts differed on average from those of all-electron PySCF, whose whole core relaxes, by 0.03 eV for O (2%; 8 molecules; 0.05 eV in the final-state part alone), 0.18 eV for Si (7%; 6 molecules; 0.11 eV in the final-state part alone) and 0.05 eV for C (1%; 10 molecules; 0.03 eV in the final-state part alone). In tests on a few insulators and semiconductors, a line moved by 0.03 eV on average and 0.16 at most with the holes twice as far apart, at the same coverage (21 holes, in PBEsol); by 0.03 eV on average and 0.10 at most with a thicker slab (9 holes, in PBEsol); by 0.01 eV on average and 0.08 at most with a finer k-mesh (15 holes, in PBEsol); by 0.03 eV on average and 0.13 at most with a cutoff of 600 eV and exact projectors (9 holes, in r²SCAN). Between our thin slabs of one compound, the distance of the substrate's own lines from each other varies by up to about 0.4 eV (0.7 in SrTiO₃). No shift of a surface species from a free molecule was checked against measurements, and such a one also has the error of the face's vacuum level. The lines are for this coverage, and include the field of the species in the other cells. In three PBEsol tests outside metals, a quarter of the coverage moved a line by 0.14 to 0.37 eV, or 14 to 27% of the species' change to the vacuum level. A line also depends on its structure: bonds 0.02 Å shorter moved one molecule's Hf 4f by 0.22 eV.", "substrate": {"about": "Its own lines are of a hole on one atom near the clean slab's middle, which is only 7 Å under its outermost atoms, moved by their initial-state shifts to the mean of that element's atoms there.", "binding_energy_eV": {"Si 2p3/2": {"r²SCAN": 107.84, "HSE06": 107.87, "PBEsol": 107.58}, "O 1s": {"r²SCAN": 537.27, "HSE06": 537.23, "PBEsol": 537.22}}, "electronic_permittivity_in_the_slab's_middle_in_r²SCAN": 2.2, "change_of_the_vacuum_level_from_the_clean_face's_in_r²SCAN_eV": 0.34}, "lines": [{"line": "O 1s", "atom": "O1", "which_is": "O in OH, bonded to H, and to Si of the surface", "atoms_like_it_with_itself": 1, "bond_lengths_ang": {"H": [0.98], "surface Si": [1.62]}, "hydrogen_bonds": ["donated to O, 1.75 Å from the H"], "height_over_the_clean_face's_outermost_heavy_atom_ang": -0.6, "binding_energy_eV": {"r²SCAN": 536.25, "HSE06": 536.19, "PBEsol": 536.21}, "shifts": [{"from": "the substrate's own line", "eV": {"r²SCAN": -1.02, "HSE06": -1.03, "PBEsol": -1.01}, "initial-state_part_in_r²SCAN_eV": -1.29, "final-state_part_in_r²SCAN_eV": 0.27}, {"from": "free H2O2's O bonded to H and O", "eV": {"r²SCAN": -4.63, "HSE06": -4.7, "PBEsol": -4.76}, "initial-state_part_in_r²SCAN_eV": -2.97, "final-state_part_in_r²SCAN_eV": -1.66}], "in_r²SCAN": {"bader_charge_without_and_with_the_hole_e": [-1.53, -0.88], "species'_gain_of_bader_electrons_with_the_hole": 0.23, "correction_for_the_hole's_images_already_included_eV": 2.21}}, {"line": "O 1s", "atom": "O2", "which_is": "O in OH, bonded to H, and to C of the surface", "atoms_like_it_with_itself": 1, "bond_lengths_ang": {"H": [0.97], "surface C": [1.43]}, "hydrogen_bonds": ["donated to O, 1.98 Å from the H", "accepted from O, 1.75 Å from the H"], "height_over_the_clean_face's_outermost_heavy_atom_ang": -1.0, "binding_energy_eV": {"r²SCAN": 537.6, "HSE06": 537.58, "PBEsol": 537.62}, "shifts": [{"from": "the substrate's own line", "eV": {"r²SCAN": 0.33, "HSE06": 0.35, "PBEsol": 0.39}, "initial-state_part_in_r²SCAN_eV": -0.1, "final-state_part_in_r²SCAN_eV": 0.43}, {"from": "free H2O2's O bonded to H and O", "eV": {"r²SCAN": -3.28, "HSE06": -3.32, "PBEsol": -3.35}, "initial-state_part_in_r²SCAN_eV": -1.78, "final-state_part_in_r²SCAN_eV": -1.5}], "in_r²SCAN": {"bader_charge_without_and_with_the_hole_e": [-1.2, -0.72], "species'_gain_of_bader_electrons_with_the_hole": 0.33, "correction_for_the_hole's_images_already_included_eV": 2.18}}, {"line": "Si 2p3/2", "atom": "Si3", "which_is": "surface Si bonded to O and 2 C, and to O of the species", "atoms_like_it_with_itself": 1, "bond_lengths_ang": {"O": [1.67], "C": [1.85, 1.86], "species O": [1.62]}, "height_over_the_clean_face's_outermost_heavy_atom_ang": -1.3, "binding_energy_eV": {"r²SCAN": 105.91, "HSE06": 105.93, "PBEsol": 105.8}, "shifts": [{"from": "the substrate's own line", "eV": {"r²SCAN": -1.93, "HSE06": -1.93, "PBEsol": -1.79}, "initial-state_part_in_r²SCAN_eV": -1.83, "final-state_part_in_r²SCAN_eV": -0.1}], "in_r²SCAN": {"bader_charge_without_and_with_the_hole_e": [3.01, 2.59], "correction_for_the_hole's_images_already_included_eV": 2.18}}, {"line": "C 1s", "atom": "C4", "which_is": "surface C bonded to 3 H, and to O of the species", "atoms_like_it_with_itself": 1, "bond_lengths_ang": {"H": [1.09, 1.09, 1.09], "species O": [1.43]}, "height_over_the_clean_face's_outermost_heavy_atom_ang": -1.2, "binding_energy_eV": {"r²SCAN": 290.9, "HSE06": 290.91, "PBEsol": 290.81}, "in_r²SCAN": {"bader_charge_without_and_with_the_hole_e": [0.53, -0.6], "correction_for_the_hole's_images_already_included_eV": 2.18}}], "agreement_of_the_functionals": {"shifts_whose_sign_they_agree_on": 5, "shifts_whose_sign_they_disagree_on": 0, "their_mean_span": "0.09 eV, or 4% of the shifts' mean size"}, "clean_face's_top_atoms'_binding_energies_in_r²SCAN_eV": ["C bonded to 3 H and Si, 0.0 Å deep: 289.00", "Si bonded to O and 3 C, 1.4 Å deep: 105.70", "O bonded to H and Si, 3.3 Å deep: 537.76", "Si bonded to 4 O, 4.9 Å deep: 107.86", "O bonded to 2 Si, 2.7 Å deep: 536.72", "C bonded to 3 H and Si, 0.8 Å deep: 288.84", "C bonded to 3 H and Si, 1.9 Å deep: 288.60", "Si bonded to 4 O, 4.3 Å deep: 107.73"], "structure": {"about": "In Å, with z along the outward normal. The atoms with lines are numbered, and the rest of the species and the slab's nearest atoms follow.", "cell_ang": [[12.857, 0.0, 0.0], [-2.052, 12.692, 0.0], [0.0, 0.0, 23.0]], "atoms": ["O1 0.00 0.00 0.00", "O2 2.12 1.66 -0.45", "Si3 -1.45 0.17 -0.71", "C4 1.68 3.01 -0.63", "H 2.69 1.44 -1.20", "H 0.75 0.59 -0.22", "H 2.53 3.70 -0.69", "H 1.09 3.27 0.25", "H 1.07 3.12 -1.52", "O -1.51 -0.69 -2.15", "C -2.69 -0.67 0.37", "C -1.79 1.94 -1.14", "O 3.81 1.90 -2.77", "H 3.63 2.84 -2.73", "H -2.40 -1.71 0.52", "H 2.58 -0.98 0.10", "H -3.68 -0.66 -0.09", "H -1.06 2.30 -1.87", "H -2.76 -0.20 1.36", "H -1.71 2.59 -0.26", "H -2.78 2.09 -1.58", "H 2.23 -0.97 -1.63", "H 4.55 2.75 -0.15", "H -0.09 -2.73 0.58", "H -0.42 -2.62 -1.14", "C 2.70 -1.55 -0.83", "Si -1.27 -0.29 -3.68", "H 5.53 0.17 -1.38", "H -3.90 1.75 0.64", "C 0.10 -3.20 -0.38"]}, "run_times": ["the ground state of a slab in VASP, in PBEsol and then r²SCAN and then HSE06, with its answer to a field (164 atoms): 2,080 s on 16 vCPUs (AMD EPYC).", "a core hole of a slab in VASP, in PBEsol and then r²SCAN and then HSE06, 4 runs (164 atoms): 791 to 987 s each on 16 vCPUs (AMD EPYC)."]}